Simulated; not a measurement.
{"series": "AlN with n Gd on cation sites, in a cell of 48 formula units, stress-free", "what_changes": "the number n", "about": "These values are gathered from the members' own records, and the series may have further members that aren't given here. A pair of members is compared in the methods that have both. The methods disagree on it if two put it in opposite orders, each by more than any stated margin, and it's otherwise too close to tell if one is within that margin. Signs are counted likewise. A percentage is null where the mean size is within the margin. Agreement between methods doesn't show that they're right.", "quantities": [{"quantity": "the rock salt phase's energy over the wurtzite phase's, in meV per formula unit", "methods_and_checks": ["DFT, from structures that the learned potential PET-MAD proposed. Each semilocal functional has its own relaxations, and any other method is a single point on those of r²SCAN+rVV10. Rock salt's cations are always quasi-random. The nearest checks against measurements follow, for r²SCAN+rVV10. The dopant's share past which rock salt is lower than wurtzite, against where it first appears in films: 33% off on 4 values (mark 25%). This missed our marks. It's 49% against 35 to 40% in AlScN, 37% against 58% in ZnMgO, and 19% against 30% in AlCrN."], "members": [{"member": "n = 0 (Al48N48)", "r²SCAN+rVV10": 300.9, "r²SCAN": 342.2, "PBEsol": 208.7, "LDA": 194.0, "HSE06": 290.4, "RPA@r²SCAN": 313.4}, {"member": "n = 2 (Al46Gd2N48)", "r²SCAN+rVV10": 359.8, "r²SCAN": 401.5, "PBEsol": 258.3, "LDA": 248.0, "HSE06": 350.9}, {"member": "n = 4 (Al44Gd4N48)", "r²SCAN+rVV10": 379.3, "r²SCAN": 421.0, "PBEsol": 275.5, "LDA": 267.4, "HSE06": 373.6}, {"member": "n = 8 (Al40Gd8N48)", "r²SCAN+rVV10": 425.1, "r²SCAN": 452.5, "PBEsol": 323.5, "LDA": 319.0, "HSE06": 426.0}, {"member": "n = 12 (Al36Gd12N48)", "r²SCAN+rVV10": 399.8, "r²SCAN": 433.9, "PBEsol": 314.6, "LDA": 309.7, "HSE06": 406.6}, {"member": "n = 16 (Al32Gd16N48)", "note": "No value, as the rock salt phase distorted past our own limit of 0.40 Å rms."}, {"member": "n = 20 (Al28Gd20N48)", "note": "No value, as the rock salt phase distorted past our own limit of 0.40 Å rms."}], "agreement": {"margin": 2.0, "all methods": {"on_each_member's_sign": {"agree": 5, "disagree": 0}, "on_each_pair's_order": {"agree": 10, "disagree": 0}}, "r²SCAN against r²SCAN+rVV10": {"on_each_member's_sign": {"agree": 5, "disagree": 0}, "on_each_pair's_order": {"agree": 10, "disagree": 0}, "mean_difference": 37.2, "mean_absolute_difference_as_percent_of_the_mean_size": 10.0, "mean_absolute_difference_in_changes_between_members_as_percent_of_their_mean_size": 12.6}, "PBEsol against r²SCAN+rVV10": {"on_each_member's_sign": {"agree": 5, "disagree": 0}, "on_each_pair's_order": {"agree": 10, "disagree": 0}, "mean_difference": -96.9, "mean_absolute_difference_as_percent_of_the_mean_size": 26.0, "mean_absolute_difference_in_changes_between_members_as_percent_of_their_mean_size": 16.2}, "LDA against r²SCAN+rVV10": {"on_each_member's_sign": {"agree": 5, "disagree": 0}, "on_each_pair's_order": {"agree": 10, "disagree": 0}, "mean_difference": -105.0, "mean_absolute_difference_as_percent_of_the_mean_size": 28.2, "mean_absolute_difference_in_changes_between_members_as_percent_of_their_mean_size": 17.1}, "HSE06 against r²SCAN+rVV10": {"on_each_member's_sign": {"agree": 5, "disagree": 0}, "on_each_pair's_order": {"agree": 10, "disagree": 0}, "mean_difference": -3.48, "mean_absolute_difference_as_percent_of_the_mean_size": 1.8, "mean_absolute_difference_in_changes_between_members_as_percent_of_their_mean_size": 15.4}}}, {"quantity": "the wurtzite phase's gap, in eV", "methods_and_checks": ["DFT, from structures that the learned potential PET-MAD proposed. Each semilocal functional has its own relaxations, and any other method is a single point on those of r²SCAN+rVV10. The gap counts a defect's level. The nearest checks against measurements follow. The HSE06 gap, against AlScN, AlBN, AlYN and ZnMgO films: 12% off on 13 values (mark 10%); the changes are 39% off; 7 of 8 go the right way. This missed our marks."], "members": [{"member": "n = 0 (Al48N48)", "r²SCAN+rVV10": 4.89, "r²SCAN": 4.9, "PBEsol": 4.11, "LDA": 4.42, "HSE06": 5.63, "G₀W₀@r²SCAN": 6.42}, {"member": "n = 2 (Al46Gd2N48)", "r²SCAN+rVV10": 4.53, "r²SCAN": 4.55, "PBEsol": 3.8, "LDA": 4.07, "HSE06": 5.29}, {"member": "n = 4 (Al44Gd4N48)", "r²SCAN+rVV10": 4.07, "r²SCAN": 4.08, "PBEsol": 3.39, "LDA": 3.61, "HSE06": 4.82}, {"member": "n = 8 (Al40Gd8N48)", "r²SCAN+rVV10": 3.71, "r²SCAN": 3.74, "PBEsol": 3.1, "LDA": 3.23, "HSE06": 4.45}, {"member": "n = 12 (Al36Gd12N48)", "r²SCAN+rVV10": 3.12, "r²SCAN": 3.15, "PBEsol": 2.69, "LDA": 2.67, "HSE06": 3.88}, {"member": "n = 16 (Al32Gd16N48)", "r²SCAN+rVV10": 2.95, "r²SCAN": 2.98, "PBEsol": 2.5, "LDA": 2.52, "HSE06": 3.68}, {"member": "n = 20 (Al28Gd20N48)", "r²SCAN+rVV10": 2.66, "r²SCAN": 2.69, "PBEsol": 2.21, "LDA": 2.29, "HSE06": 3.33}], "agreement": {"margin": 0.03, "all methods": {"on_each_member's_sign": {"agree": 7, "disagree": 0}, "on_each_pair's_order": {"agree": 21, "disagree": 0}}, "r²SCAN against r²SCAN+rVV10": {"on_each_member's_sign": {"agree": 7, "disagree": 0}, "on_each_pair's_order": {"agree": 21, "disagree": 0}, "mean_difference": 0.0229, "mean_absolute_difference_as_percent_of_the_mean_size": 0.6, "mean_absolute_difference_in_changes_between_members_as_percent_of_their_mean_size": 1.0}, "PBEsol against r²SCAN+rVV10": {"on_each_member's_sign": {"agree": 7, "disagree": 0}, "on_each_pair's_order": {"agree": 21, "disagree": 0}, "mean_difference": -0.59, "mean_absolute_difference_as_percent_of_the_mean_size": 15.9, "mean_absolute_difference_in_changes_between_members_as_percent_of_their_mean_size": 17.0}, "LDA against r²SCAN+rVV10": {"on_each_member's_sign": {"agree": 7, "disagree": 0}, "on_each_pair's_order": {"agree": 21, "disagree": 0}, "mean_difference": -0.446, "mean_absolute_difference_as_percent_of_the_mean_size": 12.0, "mean_absolute_difference_in_changes_between_members_as_percent_of_their_mean_size": 3.9}, "HSE06 against r²SCAN+rVV10": {"on_each_member's_sign": {"agree": 7, "disagree": 0}, "on_each_pair's_order": {"agree": 21, "disagree": 0}, "mean_difference": 0.736, "mean_absolute_difference_as_percent_of_the_mean_size": 19.9, "mean_absolute_difference_in_changes_between_members_as_percent_of_their_mean_size": 3.1}}}, {"quantity": "the barrier to uniform reversal by the layered hexagonal structure, in meV per formula unit", "methods_and_checks": ["DFT, from structures that the learned potential PET-MAD proposed. Each semilocal functional has its own relaxations, and any other method is a single point on those of r²SCAN+rVV10. A barrier is its top over the starting state, so it leaves out the larger climb from any lower structure on the way. Barriers have no measured values. The nearest checks against measurements follow, for r²SCAN+rVV10. The steepest slope of a uniform reversal's energy against its polarisation, in stress-free cells, against alloy films' coercive fields: 4.0 times as large on 9 values (mark 50%). This missed our marks. In clamped AlScN it's 6 times. Films switch by nuclei and moving walls. That slope's relative changes, against those of coercive fields: the changes are 39% off; 12 of 14 go the right way. This met our marks."], "members": [{"member": "n = 0 (Al48N48)", "r²SCAN+rVV10": 226.2, "r²SCAN": 234.8, "PBEsol": 194.5, "LDA": 194.1, "HSE06": 223.6, "RPA@r²SCAN": 243.0}, {"member": "n = 2 (Al46Gd2N48)", "r²SCAN+rVV10": 235.3, "r²SCAN": 244.3, "PBEsol": 197.7, "LDA": 197.4, "HSE06": 231.9}, {"member": "n = 4 (Al44Gd4N48)", "r²SCAN+rVV10": 234.5, "r²SCAN": 243.8, "PBEsol": 193.2, "LDA": 193.1, "HSE06": 230.8}, {"member": "n = 8 (Al40Gd8N48)", "r²SCAN+rVV10": 266.1, "r²SCAN": 274.0, "PBEsol": 217.8, "LDA": 219.3, "HSE06": 260.8}, {"member": "n = 12 (Al36Gd12N48)", "r²SCAN+rVV10": 277.4, "r²SCAN": 284.1, "PBEsol": 230.4, "LDA": 234.1, "HSE06": 272.4}, {"member": "n = 16 (Al32Gd16N48)", "r²SCAN+rVV10": 250.1, "r²SCAN": 254.2, "PBEsol": 208.9, "LDA": 212.5, "HSE06": 243.1}, {"member": "n = 20 (Al28Gd20N48)", "r²SCAN+rVV10": 199.5, "r²SCAN": 202.6, "PBEsol": 167.0, "LDA": 170.9, "HSE06": 191.9}], "agreement": {"margin": 2.0, "all methods": {"on_each_member's_sign": {"agree": 7, "disagree": 0}, "on_each_pair's_order": {"agree": 19, "disagree": 0, "too_close_to_tell": 2}}, "r²SCAN against r²SCAN+rVV10": {"on_each_member's_sign": {"agree": 7, "disagree": 0}, "on_each_pair's_order": {"agree": 20, "disagree": 0, "too_close_to_tell": 1}, "mean_difference": 6.96, "mean_absolute_difference_as_percent_of_the_mean_size": 2.9, "mean_absolute_difference_in_changes_between_members_as_percent_of_their_mean_size": 9.2}, "PBEsol against r²SCAN+rVV10": {"on_each_member's_sign": {"agree": 7, "disagree": 0}, "on_each_pair's_order": {"agree": 19, "disagree": 0, "too_close_to_tell": 2}, "mean_difference": -39.9, "mean_absolute_difference_as_percent_of_the_mean_size": 16.6, "mean_absolute_difference_in_changes_between_members_as_percent_of_their_mean_size": 25.1}, "LDA against r²SCAN+rVV10": {"on_each_member's_sign": {"agree": 7, "disagree": 0}, "on_each_pair's_order": {"agree": 19, "disagree": 0, "too_close_to_tell": 2}, "mean_difference": -38.2, "mean_absolute_difference_as_percent_of_the_mean_size": 15.8, "mean_absolute_difference_in_changes_between_members_as_percent_of_their_mean_size": 24.6}, "HSE06 against r²SCAN+rVV10": {"on_each_member's_sign": {"agree": 7, "disagree": 0}, "on_each_pair's_order": {"agree": 20, "disagree": 0, "too_close_to_tell": 1}, "mean_difference": -4.94, "mean_absolute_difference_as_percent_of_the_mean_size": 2.0, "mean_absolute_difference_in_changes_between_members_as_percent_of_their_mean_size": 7.2}}}, {"quantity": "the barrier on the lowest free path found, in meV per formula unit", "methods_and_checks": ["DFT, from structures that the learned potential PET-MAD proposed. Each semilocal functional has its own relaxations, and any other method is a single point on those of r²SCAN+rVV10. A barrier is its top over the starting state, so it leaves out the larger climb from any lower structure on the way. On a free path the rows of atoms needn't reverse in step, so its barrier depends on the cell's size. The main method is r²SCAN+rVV10. The other methods have only the saddle that is highest in the main one. Barriers have no measured values. The nearest checks against measurements follow, for r²SCAN+rVV10. The steepest slope of a uniform reversal's energy against its polarisation, in stress-free cells, against alloy films' coercive fields: 4.0 times as large on 9 values (mark 50%). This missed our marks. In clamped AlScN it's 6 times. Films switch by nuclei and moving walls. That slope's relative changes, against those of coercive fields: the changes are 39% off; 12 of 14 go the right way. This met our marks."], "members": [{"member": "n = 0 (Al48N48)", "r²SCAN+rVV10": 95.0, "r²SCAN": 91.4, "PBEsol": 92.5, "LDA": 96.0, "HSE06": 92.0}, {"member": "n = 2 (Al46Gd2N48)", "r²SCAN+rVV10": 83.1, "r²SCAN": 79.4, "PBEsol": 81.8, "LDA": 85.1, "HSE06": 79.9}, {"member": "n = 4 (Al44Gd4N48)", "r²SCAN+rVV10": 71.6, "r²SCAN": 68.2, "PBEsol": 70.4, "LDA": 73.5, "HSE06": 67.7}, {"member": "n = 8 (Al40Gd8N48)", "r²SCAN+rVV10": 64.0, "r²SCAN": 61.0, "PBEsol": 62.1, "LDA": 64.6, "HSE06": 59.6}, {"member": "n = 12 (Al36Gd12N48)", "r²SCAN+rVV10": 57.3, "r²SCAN": 51.7, "PBEsol": 58.6, "LDA": 62.6, "HSE06": 49.3}, {"member": "n = 16 (Al32Gd16N48)", "r²SCAN+rVV10": 25.6, "r²SCAN": 21.4, "PBEsol": 26.8, "LDA": 29.6, "HSE06": 18.3}, {"member": "n = 20 (Al28Gd20N48)", "note": "Its own record lists a doubt. On the free path HSE06 has only a point at the r²SCAN+rVV10 top, and is much lower there. Its own top may lie elsewhere on that path and be higher.", "r²SCAN+rVV10": 32.6, "r²SCAN": 28.3, "PBEsol": 33.3, "LDA": 35.5, "HSE06": 22.6}], "agreement": {"margin": 2.0, "all methods": {"on_each_member's_sign": {"agree": 7, "disagree": 0}, "on_each_pair's_order": {"agree": 20, "disagree": 0, "too_close_to_tell": 1}}, "r²SCAN against r²SCAN+rVV10": {"on_each_member's_sign": {"agree": 7, "disagree": 0}, "on_each_pair's_order": {"agree": 21, "disagree": 0}, "mean_difference": -3.97, "mean_absolute_difference_as_percent_of_the_mean_size": 6.5, "mean_absolute_difference_in_changes_between_members_as_percent_of_their_mean_size": 3.2}, "PBEsol against r²SCAN+rVV10": {"on_each_member's_sign": {"agree": 7, "disagree": 0}, "on_each_pair's_order": {"agree": 21, "disagree": 0}, "mean_difference": -0.529, "mean_absolute_difference_as_percent_of_the_mean_size": 2.4, "mean_absolute_difference_in_changes_between_members_as_percent_of_their_mean_size": 6.1}, "LDA against r²SCAN+rVV10": {"on_each_member's_sign": {"agree": 7, "disagree": 0}, "on_each_pair's_order": {"agree": 20, "disagree": 0, "too_close_to_tell": 1}, "mean_difference": 2.53, "mean_absolute_difference_as_percent_of_the_mean_size": 4.1, "mean_absolute_difference_in_changes_between_members_as_percent_of_their_mean_size": 6.5}, "HSE06 against r²SCAN+rVV10": {"on_each_member's_sign": {"agree": 7, "disagree": 0}, "on_each_pair's_order": {"agree": 21, "disagree": 0}, "mean_difference": -5.69, "mean_absolute_difference_as_percent_of_the_mean_size": 9.3, "mean_absolute_difference_in_changes_between_members_as_percent_of_their_mean_size": 10.5}}}, {"quantity": "the polarisation that reverses by the layered hexagonal structure, in μC/cm²", "methods_and_checks": ["DFT, from structures that the learned potential PET-MAD proposed. Each semilocal functional has its own relaxations, and any other method is a single point on those of r²SCAN+rVV10. The nearest checks against measurements follow, for r²SCAN+rVV10. The polarisation, against the remanent one of AlScN, AlBN, AlYN, AlGdN, GaScN and ZnMgO films: 7% off on 15 values (mark 10%); the changes are 37% off; 6 of 6 go the right way. This met our marks."], "members": [{"member": "n = 0 (Al48N48)", "r²SCAN+rVV10": 135.0, "r²SCAN": 134.7, "PBEsol": 133.8, "LDA": 136.0}, {"member": "n = 2 (Al46Gd2N48)", "r²SCAN+rVV10": 131.7, "r²SCAN": 131.5, "PBEsol": 130.5, "LDA": 132.6}, {"member": "n = 4 (Al44Gd4N48)", "r²SCAN+rVV10": 127.3, "r²SCAN": 127.1, "PBEsol": 126.2, "LDA": 128.2}, {"member": "n = 8 (Al40Gd8N48)", "r²SCAN+rVV10": 121.2, "r²SCAN": 121.0, "PBEsol": 120.1, "LDA": 121.9}, {"member": "n = 12 (Al36Gd12N48)", "r²SCAN+rVV10": 114.1, "r²SCAN": 113.9, "PBEsol": 113.0, "LDA": 114.6}, {"member": "n = 16 (Al32Gd16N48)", "r²SCAN+rVV10": 108.2, "r²SCAN": 108.0, "PBEsol": 107.0, "LDA": 108.6}, {"member": "n = 20 (Al28Gd20N48)", "r²SCAN+rVV10": 102.2, "r²SCAN": 102.1, "PBEsol": 101.2, "LDA": 102.6}], "agreement": {"margin": 0.3, "all methods": {"on_each_member's_sign": {"agree": 7, "disagree": 0}, "on_each_pair's_order": {"agree": 21, "disagree": 0}}, "r²SCAN against r²SCAN+rVV10": {"on_each_member's_sign": {"agree": 7, "disagree": 0}, "on_each_pair's_order": {"agree": 21, "disagree": 0}, "mean_difference": -0.2, "mean_absolute_difference_as_percent_of_the_mean_size": 0.2, "mean_absolute_difference_in_changes_between_members_as_percent_of_their_mean_size": 0.4}, "PBEsol against r²SCAN+rVV10": {"on_each_member's_sign": {"agree": 7, "disagree": 0}, "on_each_pair's_order": {"agree": 21, "disagree": 0}, "mean_difference": -1.13, "mean_absolute_difference_as_percent_of_the_mean_size": 0.9, "mean_absolute_difference_in_changes_between_members_as_percent_of_their_mean_size": 0.6}, "LDA against r²SCAN+rVV10": {"on_each_member's_sign": {"agree": 7, "disagree": 0}, "on_each_pair's_order": {"agree": 21, "disagree": 0}, "mean_difference": 0.686, "mean_absolute_difference_as_percent_of_the_mean_size": 0.6, "mean_absolute_difference_in_changes_between_members_as_percent_of_their_mean_size": 2.0}}}]}